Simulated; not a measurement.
{"reaction": "[MnCl(H₂O)₅]²⁺ + Cl⁻ ⇌ [MnCl₂(H₂O)₄]⁺ + H₂O", "what": "Binding of Cl⁻, to give Mn(III) with 2 × chloride, at a net charge of +1", "ligand": {"name": "chloride", "as_a_neutral_molecule": "HCl", "SMILES_without_its_movable_protons,_and_with_its_donors_numbered": "[Cl-:1]"}, "about": "An equilibrium in water at 25 °C and infinite dilution, of the sort that decides what wet etches, cleans and polishes dissolve and keep in solution. A complex here has one central atom, and is given in its lowest form found, with whatever number of bound waters that has. Ions and ligands are crossed to fill series, so many of these species would really precipitate, polymerise or react further, or form too slowly to be seen, and none of that is considered.", "series": ["Binding of Cl⁻, to give M(III) with 2 × chloride, at a net charge of +1", "Binding of L, with a charge of −1, to give Mn(III) with 2 × L, at a net charge of +1", "Binding of Cl⁻, to give Mn(III) with n × chloride, at a net charge of +3 − n"], "method": {"solvent": "There are two models of the water, both inside a continuum. The fuller one gives each solute 12 explicit outer waters, beyond any that are bound to its centre. The other has no outer waters. The continuum has no hydrogen bonds, and hydrates small or highly charged ions too weakly, so without outer waters a reaction that neutralises charge is often too favourable by many powers of ten.", "structures": "The learned potential OrbMol-v2, with a cheap continuum and corrections from DFT, searched the number of bound waters, the donors, the protons' places, the shape and the conformation. The lowest forms were then relaxed in B3LYP-D4 by PySCF, in C-PCM water with SMD's radii, with def2-SVP on H to F, def2-TZVP on heavier atoms (less the main groups' f functions), and diffuse functions on N, chalcogens and halogens. They were ranked by their free energy in ωB97M-V, the main method, less 8 kJ/mol for each bound water, which is our estimate of its gain from outer waters. The lowest was given outer waters, as were any close second and any likely form with one or two more bound waters, which may last only among outer ones. The lowest of those was then taken, by that method and the potential's vibrations, or by DFT's own where those were in doubt. It's used in every method. The model with no outer waters uses the form from which that cluster was begun, which needn't be its own lowest. Except under its clusters, a species is described below as it is with no outer waters.", "outer_waters": "The learned potential searched about 250 arrangements of the outer waters on that form, and B3LYP-D4 relaxed the whole of the likeliest cluster in which the solute keeps its protons and ligands. Its vibrations are from one-sided differences of DFT's forces, less the potential's estimate of their anharmonic error. A solute X has the chemical potential of X(H₂O)₁₂, less that of (H₂O)₁₂ at a twelfth of the liquid's concentration. One minimum so stands for the liquid's many arrangements. Bound waters may come off as it relaxes, which leaves more than 12 outer ones, and those further ones are subtracted at water's own chemical potential. The solute's conformation isn't searched again among the waters, so it may keep an inner hydrogen bond that they would really open. A free ligand, or an ion with only water's ligands, usually has the mean of two or three independent searches. Any CCSD(T) value with outer waters is ωB97M-V's, plus what CCSD(T) changes in the reaction without them, in which each proton is for this counted as H₃O⁺ less H₂O. There is none if a species has another form among the waters.", "free_energies": "All methods share the terms for nuclear motion: a rigid rotor with B3LYP-D4's unscaled harmonic vibrations, from differences of its forces, with Grimme's free-rotor entropy for modes under about 100 cm⁻¹. Small imaginary wavenumbers, which waters' nearly free turns often give, count as real. The terms include the spin's multiplicity and the symmetry number, which for a complex and its clusters is that of its donors on the nearest ideal polyhedron, halved if it's chiral and its ligand isn't. A linear complex has the whole molecule's, if that is larger. Other forms, conformers and orbital degeneracy aren't counted. Solutes are at 1 mol/L, and water is the pure liquid.", "stand_ins": "So it searched again, with a closed-shell element standing in for the centre, for the forms of [MnCl(H₂O)₅]²⁺, and for the forms of [MnCl₂(H₂O)₄]⁺. DFT relaxed both results with the real element, and the second was taken if it was clearly lower or a new form.", "energies": "Final energies are single points by PySCF, in the def2-TZVPD basis with density fitting, in SMD's continuum of water at 25 °C, with SMD18's radii for Br and I and at least 2 Å for each metal. Elements past Kr have def2's scalar-relativistic core potentials, and there is no other relativity, no spin–orbit coupling and no counterpoise correction. The second continuum is C-PCM, with 1.2 times the van der Waals radii (1.32 Å for H, and at least 2.4 Å for metals) and no surface tensions. The values in a vacuum are on the same structures. There most ions with two or more negative charges don't bind their last electrons, which only the basis holds in. Open shells are unrestricted. Several fillings of the centre's open shell were tried where its levels lie close.", "water": "With outer waters, a water molecule's chemical potential is the step from (H₂O)₁₂ to (H₂O)₁₃, by the means of about 16 searches of each. Without them, it's that of one molecule in the continuum, at 55.34 mol/L.", "properties": "Charges, spins and Wiberg's bond orders are of ωB97M-V's orbitals in SMD, in intrinsic atomic orbitals that are built on the free atoms' Hartree–Fock orbitals. The frontier levels are that calculation's too, where the lowest empty one is often a diffuse state, and the dipole is about the centre of mass.", "tests": "Of 464 species that were searched again with twice the starts, 13 came out over 14 kJ/mol lower with outer waters, which is 2.5 powers of ten in a constant, and 13 as much higher. The largest fall was 25 kJ/mol. Of 925 searches of outer waters on ions that had several, 1 ended over 25 kJ/mol above their middle one, or the lower of two. Such a stray is left out, but wouldn't be noticed in a complex with a ligand, which nearly always has only one. In 189 reactions with no outer waters, ωB97M-V/def2-QZVPPD was 2.9 kJ/mol from the main method on average (4.2% of their free energies' mean size). In 189 reactions with no outer waters, ωB97M-V by Psi4 was 0.9 kJ/mol from the main method on average (1.3% of their free energies' mean size).", "runs": "The runs below include those on rival forms, whose warnings needn't apply to the forms that are used."}, "results": [{"model": "with 12 outer waters", "equation": "[MnCl(H₂O)₅]²⁺ + Cl⁻ ⇌ [MnCl₂(H₂O)₄]⁺ + H₂O", "known_error": "Against 553 binding constants that were measured, or follow from measured constants, ωB97M-V's values with 12 outer waters were 2.5 powers of ten off on average (50% of their mean size), with a mean error of +1.8. The other methods' average misses were: PBE0-D3(BJ) 3.3, r²SCAN-D4 2.9, CCSD(T) 2.5 (on 131). Between like-charged cases that differ only in the ion or the ligand, the 2741 changes were off by 67% of their measured mean size, and 92% of the 1754 of a power of ten or more had the right sign. Within one oxidation state, the 2708 changes were off by 67% of their measured mean size, and 92% of the 1736 of a power of ten or more had the right sign. The check of ωB97M-V, whose marks were 2 powers of ten, 50% and 85%, was missed. For the 270 with a ligand that we class, like this one, as binding by one donor, the mean error was +0.3, with a standard deviation of 1.9. For the 137 with this case's charges, the mean error was +1.3, with a standard deviation of 2.0. For the 4 with this ion, the mean error was −0.1. For the 39 with this ligand, the mean error was −1.0, with a standard deviation of 2.0.", "scatter": "Independent searches of one solute's outer waters scatter by about 6 kJ/mol, which here is a standard deviation of about 1.5 in the value.", "log₁₀ K of binding": {"ωB97M-V": -1.2, "PBE0-D3(BJ)": -1.4, "r²SCAN-D4": -1.6}, "agreement": "The 3 methods agree in sign, and span 0.4, or 33% of ωB97M-V's value. They share the structures and the model of the water, whose errors aren't in that spread."}, {"model": "with no outer waters", "equation": "[MnCl(H₂O)₅]²⁺ + Cl⁻ ⇌ [MnCl₂(H₂O)₄]⁺ + H₂O", "known_error": "Against 553 binding constants that were measured, or follow from measured constants, ωB97M-V's values with no outer waters were 9.3 powers of ten off on average (185% of their mean size), with a mean error of +9.3. The other methods' average misses were: PBE0-D3(BJ) 10.0, r²SCAN-D4 10.1, LC-ωPBE-D3(BJ) 10.4, CCSD(T) 9.1 (on 188). Between like-charged cases that differ only in the ion or the ligand, the 2741 changes were off by 121% of their measured mean size, and 93% of the 1754 of a power of ten or more had the right sign. Within one oxidation state, the 2708 changes were off by 120% of their measured mean size, and 93% of the 1736 of a power of ten or more had the right sign. The check of ωB97M-V, whose marks were 2 powers of ten, 50% and 85%, was missed. For the 270 with a ligand that we class, like this one, as binding by one donor, the mean error was +6.9, with a standard deviation of 5.1. For the 137 with this case's charges, the mean error was +7.7, with a standard deviation of 4.2. For the 4 with this ion, the mean error was +18.1. For the 39 with this ligand, the mean error was +8.3, with a standard deviation of 4.2.", "log₁₀ K of binding": {"ωB97M-V": 12.4, "PBE0-D3(BJ)": 13.5, "r²SCAN-D4": 13.9, "LC-ωPBE-D3(BJ)": 13.0}, "agreement": "The 4 methods agree in sign, and span 1.5, or 12% of ωB97M-V's value. They share the structures and the model of the water, whose errors aren't in that spread.", "in_another_continuum": {"ωB97M-V in C-PCM": 14.6}}], "free_energy's_parts_kJ_per_mol": {"ωB97M-V energy in a vacuum": -988.2, "ωB97M-V SMD solvation": 922.0, "B3LYP-D4 nuclear motion, with spin and symmetry": -4.6, "total with no outer waters": -70.8, "ωB97M-V change to the model with outer waters": 77.7, "total with 12 outer waters": 6.9}, "species": [{"species": "[MnCl(H₂O)₅]²⁺", "spin": "quintet", "spins_tried": ["quintet"], "ωB97M-V_⟨S²⟩": 6.064, "coordination_number": 6, "shape": "octahedral", "opposite_each_other": ["Cl and H₂O", "H₂O and H₂O", "H₂O and H₂O"], "bonds_to_the_centre": [{"donor": "Cl", "B3LYP-D4_lengths_Å": [2.207], "ωB97M-V_bond_orders": [0.72]}, {"donor": "H₂O", "B3LYP-D4_lengths_Å": [2.001, 2.014, 2.015, 2.195, 2.196], "ωB97M-V_bond_orders": [0.29, 0.31, 0.31, 0.18, 0.18]}], "ωB97M-V_charges_e": {"Mn": 1.67, "Cl": -0.47, "H₂O, on average": 0.16}, "ωB97M-V_spin_on_the_centre": 3.93, "most_positive_proton": {"on": "O", "ωB97M-V_charge_e": 0.458, "B3LYP-D4_bond_length_Å": 0.975}, "ωB97M-V_levels_eV": {"highest filled": -11.3, "lowest empty": -2.809}, "ωB97M-V_dipole_D": 15.76, "ωB97M-V_SMD_solvation_energy_kJ_per_mol": -994.9, "B3LYP-D4_zero_point_energy_kJ_per_mol": 328.5, "symmetry_number": 4, "searched": {"relaxations by the learned potential": 264, "constitutions ranked by DFT": 6, "forms that DFT began to relax": 14}, "its_clusters_with_outer_waters": [{"hydrogen_bonds_given_to_the_outer_waters": 9, "hydrogen_bonds_taken_from_them": 2, "ωB97M-V_charge_on_them_e": 0.75, "B3LYP-D4_bonds_to_the_centre_Å": {"Cl": [2.266], "H₂O": [1.947, 1.949, 2.025, 2.221, 2.273]}, "ωB97M-V_chemical_potential_less_that_with_no_outer_waters_kJ_per_mol": -60.4}]}, {"species": "Cl⁻", "spin": "singlet", "ωB97M-V_most_negative_donor's_charge_e": -1.0, "ωB97M-V_levels_eV": {"highest filled": -8.9, "lowest empty": 2.17}, "ωB97M-V_dipole_D": 0.0, "ωB97M-V_SMD_solvation_energy_kJ_per_mol": -269.7, "B3LYP-D4_zero_point_energy_kJ_per_mol": 0.0, "symmetry_number": 1, "its_clusters_with_outer_waters": [{"hydrogen_bonds_given_to_the_outer_waters": 0, "hydrogen_bonds_taken_from_them": 4, "ωB97M-V_charge_on_them_e": -0.25, "ωB97M-V_chemical_potential_less_that_with_no_outer_waters_kJ_per_mol": -32.2}, {"hydrogen_bonds_given_to_the_outer_waters": 0, "hydrogen_bonds_taken_from_them": 4, "ωB97M-V_charge_on_them_e": -0.27, "ωB97M-V_chemical_potential_less_that_with_no_outer_waters_kJ_per_mol": -30.5}, {"hydrogen_bonds_given_to_the_outer_waters": 0, "hydrogen_bonds_taken_from_them": 4, "ωB97M-V_charge_on_them_e": -0.26, "ωB97M-V_chemical_potential_less_that_with_no_outer_waters_kJ_per_mol": -31.9}]}, {"species": "[MnCl₂(H₂O)₄]⁺", "spin": "quintet", "spins_tried": ["quintet"], "ωB97M-V_⟨S²⟩": 6.077, "coordination_number": 6, "shape": "octahedral", "opposite_each_other": ["Cl and Cl", "H₂O and H₂O", "H₂O and H₂O"], "bonds_to_the_centre": [{"donor": "Cl", "B3LYP-D4_lengths_Å": [2.24, 2.241], "ωB97M-V_bond_orders": [0.58, 0.58]}, {"donor": "H₂O", "B3LYP-D4_lengths_Å": [2.133, 2.135, 2.137, 2.141], "ωB97M-V_bond_orders": [0.22, 0.22, 0.22, 0.22]}], "ωB97M-V_charges_e": {"Mn": 1.57, "Cl, on average": -0.54, "H₂O, on average": 0.13}, "ωB97M-V_spin_on_the_centre": 3.96, "most_positive_proton": {"on": "O", "ωB97M-V_charge_e": 0.442, "B3LYP-D4_bond_length_Å": 0.973}, "ωB97M-V_levels_eV": {"highest filled": -10.965, "lowest empty": -2.759}, "ωB97M-V_dipole_D": 4.62, "ωB97M-V_SMD_solvation_energy_kJ_per_mol": -311.8, "B3LYP-D4_zero_point_energy_kJ_per_mol": 264.4, "symmetry_number": 8, "searched": {"relaxations by the learned potential": 264, "constitutions ranked by DFT": 12, "forms that DFT began to relax": 14}, "B3LYP-D4_harmonic_wavenumbers_cm⁻¹": "47 80 87 102 113 120 138 147 149 162 166 167 180 188 284 339 343 346 380 400 430 432 443 600 611 620 648 1577 1584 1586 1590 3727 3730 3731 3733 3803 3804 3805 3805", "B3LYP-D4_atoms_Å": "Mn 0.000 0.000 0.000; Cl 2.128 0.657 -0.235; Cl -2.133 -0.646 0.237; O 0.656 -1.986 0.455; O 0.077 0.499 2.072; O -0.103 -0.462 -2.084; O -0.661 1.991 -0.399; H 1.504 -2.269 0.072; H 0.029 -2.705 0.267; H 0.936 0.388 2.516; H -0.574 0.061 2.646; H 0.730 -0.715 -2.518; H -0.752 -1.138 -2.342; H -0.045 2.565 -0.886; H -1.517 2.078 -0.852", "its_clusters_with_outer_waters": [{"hydrogen_bonds_given_to_the_outer_waters": 8, "hydrogen_bonds_taken_from_them": 2, "ωB97M-V_charge_on_them_e": 0.54, "B3LYP-D4_bonds_to_the_centre_Å": {"Cl": [2.279, 2.32], "H₂O": [1.958, 1.992, 2.201, 2.317]}, "ωB97M-V_chemical_potential_less_that_with_no_outer_waters_kJ_per_mol": -23.3}], "the_first_cluster's_B3LYP-D4_atoms_Å": "Mn 0.000 0.000 0.000; Cl 2.133 0.801 0.077; Cl -2.128 -0.915 -0.124; O 0.722 -2.073 0.740; O -0.268 0.487 1.877; O 0.354 -0.573 -1.875; O -0.707 1.970 -0.682; H 1.053 -2.572 -0.039; H 0.017 -2.619 1.167; H 0.571 0.526 2.436; H -0.911 -0.090 2.426; H 0.998 -1.335 -1.918; H -0.435 -0.804 -2.442; H -0.361 2.212 -1.579; H -1.676 2.151 -0.739; O 4.307 -2.203 -0.222; H 4.889 -2.974 -0.150; H 3.948 -2.068 0.685; O -1.742 -0.977 3.391; H -2.685 -0.679 3.408; H -1.725 -1.868 2.981; O 2.012 -2.643 -1.613; H 2.086 -3.394 -2.220; H 2.906 -2.517 -1.197; O -0.084 2.606 -3.264; H 0.541 1.980 -3.658; H -0.980 2.272 -3.523; O -1.253 -3.418 2.090; H -0.980 -4.171 2.639; H -1.964 -3.761 1.526; O -3.364 2.568 -1.049; H -3.919 2.101 -0.383; H -3.578 3.509 -0.962; O -2.632 1.630 -3.621; H -2.976 1.896 -2.741; H -2.424 0.676 -3.541; O -4.571 0.896 0.819; H -3.888 0.253 0.535; H -5.405 0.543 0.470; O -4.265 0.094 3.492; H -4.982 -0.521 3.711; H -4.471 0.412 2.583; O 1.864 0.442 3.441; H 2.352 -0.349 3.104; H 1.573 0.198 4.333; O -1.744 -1.061 -3.447; H -2.378 -1.679 -3.048; H -1.525 -1.441 -4.313; O 2.982 -1.798 2.237; H 3.079 -2.558 2.832; H 2.130 -1.951 1.754"}], "run_times": ["a search by a learned potential (OrbMol-v2, with a cheap continuum), with single points and forces by B3LYP-D4 in C-PCM water in PySCF, 2 runs (15 to 17 atoms): 137 to 153 s each on 8 vCPUs (AMD EPYC, Intel Xeon).", "relaxation of the likeliest forms by B3LYP-D4 in C-PCM water, in PySCF, 4 runs (15 to 17 atoms): 437 to 795 s each on 8 vCPUs (AMD EPYC).", "a search by a learned potential (OrbMol-v2, with a cheap continuum and a closed-shell stand-in for the centre), with single points and forces by B3LYP-D4 in C-PCM water in PySCF, 2 runs (15 to 17 atoms): 225 to 240 s each on 8 vCPUs (AMD EPYC).", "a search by a learned potential (OrbMol-v2, with a cheap continuum), with single points by B3LYP-D4 in C-PCM water in PySCF (3 atoms): 18 s on 8 vCPUs (AMD EPYC).", "relaxation of the likeliest forms by B3LYP-D4 in C-PCM water, in PySCF (3 atoms): 17 s on 4 vCPUs (AMD EPYC).", "vibrations by B3LYP-D4 in C-PCM water, in PySCF (3 atoms): 5 s on 4 vCPUs (AMD EPYC).", "def2-TZVPD single points in PySCF, in four functionals in SMD water, and in ωB97M-V also in C-PCM and a vacuum, 11 runs (1 to 17 atoms): 9 to 602 s each on 4 vCPUs (AMD EPYC, Intel Xeon).", "vibrations by B3LYP-D4 in C-PCM water, in PySCF, 2 runs (15 to 17 atoms): 287 to 356 s each on 16 vCPUs (AMD EPYC, Intel Xeon).", "a search of outer waters by a learned potential (OrbMol-v2, with a cheap continuum), 5 runs (37 to 53 atoms): 419 to 1,005 s each on 32 vCPUs (AMD EPYC).", "relaxation with outer waters by B3LYP-D4 in C-PCM water, in PySCF, 5 runs (37 to 53 atoms): 310 to 3,464 s each on 16 vCPUs (AMD EPYC, Intel Xeon).", "vibrations with outer waters by B3LYP-D4 in C-PCM water, in PySCF, 9 runs (37 to 53 atoms): 642 to 2,234 s each on 32 vCPUs (AMD EPYC, Intel Xeon).", "def2-TZVPD single points in PySCF, in three functionals in SMD water, 2 runs (51 to 53 atoms): 1,539 to 1,970 s each on 16 vCPUs (AMD EPYC).", "single point by B3LYP-D4 in C-PCM water, in PySCF (1 atoms): 11 s on 4 vCPUs (AMD EPYC).", "def2-TZVPD single points in PySCF, in three functionals in SMD water, 3 runs (37 atoms): 535 to 639 s each on 8 vCPUs (AMD EPYC, Intel Xeon)."]}